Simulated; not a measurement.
{"formula": "Tl3Hg2Cl7", "space_group": "I4/mmm", "property": "effective masses", "method": {"name": "r²SCAN+rVV10 without spin–orbit coupling or phonons, as the bare bands' conductivity masses, averaged over each edge's carriers at 300 K", "program": "The DFT code and BoltzTraP2 26.3.1", "known_error": "In our tests against HSE06 with spin–orbit coupling, r²SCAN's mean masses were 8% off for the electrons of 12 semiconductors and 13% off for the holes of nine, which were mostly too light."}, "notes": ["A carrier's mass is the harmonic mean over directions.", "The distance to the next band is the least at one k-point, among the states within 0.1 eV of the edge.", "Spin–orbit coupling on its heavy atoms can change the masses markedly.", "Coordinates of k are in the reciprocal axes of the conventional cell.", "The remaining notes are on the crystal's structure and ground state.", "Without spin–orbit coupling, the gap in r²SCAN+rVV10 of a halide of Tl or Pb is typically about 10% too narrow."], "structure": {"cell": {"a": 5.254, "c": 25.407}, "sites": [["Tl", "2a", 0, 0, 0], ["Tl", "4e", 0, 0, 0.1761], ["Hg", "4e", 0, 0, 0.3959], ["Cl", "2b", 0, 0, 0.5], ["Cl", "4e", 0, 0, 0.296], ["Cl", "8g", 0, 0.5, 0.095]], "relaxed_in": "r²SCAN+rVV10", "starting_structure": "a calculated one from the Alexandria database"}, "values": {"electron_mass_mₑ": 0.52, "electron_masses_by_direction_mₑ": {"in the ab plane": 0.36, "along c": 3.9}, "electron_density_of_states_mass_mₑ": 0.85, "effective_density_of_conduction_states_at_300_K_per_cm3": 2e+19, "conduction_bottom_at": "near k = (0, 0, 0.33)", "distance_to_the_next_conduction_band_eV": 1.47, "hole_mass_mₑ": 1.5, "hole_masses_by_direction_mₑ": {"in the ab plane": 1.1, "along c": 14}, "hole_density_of_states_mass_mₑ": 5.0, "effective_density_of_valence_states_at_300_K_per_cm3": 2.8e+20, "valence_top_at": "zone-boundary point k = (0.5, 0.5, 0.5)", "distance_to_the_next_valence_band_eV": 0.08}, "ground_state": {"method": "r²SCAN+rVV10", "program": "dft", "energy_above_hull_meV_per_atom": 59, "magnetic_order": "none"}, "run_times": {"this_property": ["r²SCAN+rVV10 single point with band energies (12 atoms, 72 k-points, bands at 22 k-points): 25 s on 4 vCPUs (Intel Xeon).", "r²SCAN+rVV10 single point with band energies, 5 runs (12 atoms, 72 k-points): from 10 s (bands at 131 k-points) to 23 s (bands at 320 k-points) on 16 vCPUs, summing to 90 s.", "BoltzTraP2, band interpolation and Boltzmann transport (12 atoms, 4 bands, 611 irreducible k-points): 8 s on 4 vCPUs (Intel Xeon).", "Together these used 26 vCPU-minutes."]}}